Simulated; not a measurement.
{"formula": "KCrW2O8", "space_group": "P-3m1", "property": "magnetic ground state among collinear orders", "method": {"name": "r²SCAN+U (U = 1 eV on Cr and 3 eV on W)", "program": "dft", "known_error": "On oxides and halides with a U in our tests, it told rightly whether a magnet has a net moment or is an antiferromagnet in 158 of 184, missed measured ordered moments by 0.3 μB on average, and gave an order to 10 of 11 that really have none. Its competing phases and elements may have used any of our builds. Put on one zero, their energies agreed within 0.13 meV per atom in nine of ten, but about one magnetic run in fifty ended in another state."}, "notes": ["The moments are spins alone, and a site's is that within a sphere whose radius is about 0.4 of its atom's shortest bond.", "The values with spin–orbit coupling rest on a further run, with no atom moved and the spins started along c. All the others leave it out.", "In our tests on oxides, the gap in r²SCAN with a U missed measured ones by 0.5 eV on average, and was about as often too wide as too narrow.", "The nearest spins form triangles, whose three spins can't all be opposed. So a non-collinear order, which this search leaves out, may be lower."], "caution": "Some of these results are doubtful; see the notes after them.", "structure": {"cell": {"a": 5.673, "c": 7.009}, "sites": [["K", "1a", 0, 0, 0], ["Cr", "1b", 0, 0, 0.5], ["W", "2d", "1/3", "2/3", 0.2549], ["O", "2d", "1/3", "2/3", 1.0064], ["O", "6i", 0.1605, 0.8395, 0.3342]], "relaxed_in": "r²SCAN+U (U = 1 eV on Cr and 3 eV on W)", "starting_structure": "a calculated one from the Open Quantum Materials Database"}, "values": {"magnetic_order": "antiferromagnetic", "kind_of_order_is_decided_in_this_method": true, "net_moment_μB_per_formula_unit": 0.0, "site_moments_μB": {"Cr": [2.38, -2.38]}, "with_spin_orbit": {"sizes_of_spin_moments_μB": {"Cr": 2.38}}, "without_it_on_the_same_k_points": {"sizes_of_spin_moments_μB": {"Cr": 2.38}}, "list_of_orders": [{"order": "the ground state's order (spins opposed in 2/3 of the Cr–Cr pairs at 5.67 Å and all at 7.01 Å)", "energy_meV_per_magnetic_atom": -1.9}, {"order": "spins opposed in 2/3 of the Cr–Cr pairs at 5.67 Å and none at 7.01 Å", "energy_meV_per_magnetic_atom": -1.8}, {"order": "spins opposed in none of the Cr–Cr pairs at 5.67 Å and all at 7.01 Å", "energy_meV_per_magnetic_atom": -0.1}, {"order": "parallel spins", "energy_meV_per_magnetic_atom": 0}]}, "ground_state": {"method": "r²SCAN+U", "program": "dft", "energy_above_hull_meV_per_atom": 35}, "notes_on_the_results": {"notes": ["By their coarse meshes of k-points, the list's energies can be several meV off.", "Spins are opposed in 2/3 of the Cr–Cr pairs at 5.67 Å and in all at 7.01 Å. The spins form alternating (011) layers, 4.0 Å apart.", "This is the lowest state found from five collinear starts. The list's distances and energies, per Cr, are from rougher runs with fewer k-points, on the structure relaxed from parallel spins. With the full k-points, and relaxed only where that promised a gain, this state lies 1.9 meV per Cr below parallel spins. Relaxing this order promised next to no gain, so its structure is the one to which the parallel start relaxed. The list leaves out the state without moments, which lies at +3194."]}}